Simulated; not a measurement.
{"formula": "CsAg2AuTe2", "space_group": "C2/m", "property": "electric field gradients and quadrupole couplings", "method": {"name": "r²SCAN+rVV10", "program": "dft", "known_error": "These runs use's own PAW data, which differ from the ground state's."}, "notes": ["The gradients are for atoms at rest. Vzz is the tensor's principal value of largest size. A coupling is the size of eQVzz/h, for the isotope's tabulated quadrupole moment Q (Stone, IAEA, INDC(NDS)-0833, 2021). A site's number counts its element's sites in the structure's order.", "Spin–orbit coupling is left out, which can move the gradients at and beside Au and Te. In our tests it moved some heavy elements' by next to nothing, and Bi's in Bi₂Se₃ by over half.", "The remaining notes are on the crystal's structure and ground state.", "r²SCAN+rVV10 puts Cu's and Ag's filled d levels too high, so such a compound's gap is typically 0.6 to 1.1 eV too narrow, and can close.", "With spin–orbit coupling a gap in r²SCAN+rVV10 is usually too narrow, so it needn't be nearer the real one than the gap without."], "caution": "The crystal's structure or ground state is in some doubt; see the notes after the results.", "structure": {"cell": {"a": 17.271, "b": 4.673, "c": 9.542, "beta": 112.33}, "sites": [["Cs", "4i", 0.1296, 0, 0.0491], ["Ag", "4i", 0.0884, 0, 0.4145], ["Ag", "4i", 0.4049, 0, 0.3967], ["Au", "4i", 0.305, 0, 0.5833], ["Te", "4i", 0.1972, 0, 0.7186], ["Te", "4i", 0.4797, 0, 0.7494]], "relaxed_in": "r²SCAN+rVV10", "starting_structure": "a calculated one, made by putting other elements into a structure from the Materials Project or the Crystallography Open Database and relaxing it with the learned potential PET-OMat"}, "values": {"sites": {"Cs": {"Vzz_1e21_V_per_m2": -3.8, "asymmetry": 0.03, "isotope": "133Cs", "quadrupole_coupling_size_MHz": 0.315, "highest_NQR_line_MHz": 0.068}, "Ag1": {"Vzz_1e21_V_per_m2": 11.8, "asymmetry": 0.25}, "Ag2": {"Vzz_1e21_V_per_m2": 3.78, "asymmetry": 0.02}, "Au": {"Vzz_1e21_V_per_m2": -23.1, "asymmetry": 0.16, "Vzz_axis": "along a", "isotope": "197Au", "quadrupole_coupling_size_MHz": 305, "highest_NQR_line_MHz": 153}, "Te1": {"Vzz_1e21_V_per_m2": 23.8, "asymmetry": 0.3}, "Te2": {"Vzz_1e21_V_per_m2": 23.1, "asymmetry": 0.11}}}, "ground_state": {"method": "r²SCAN+rVV10", "program": "dft", "energy_above_hull_meV_per_atom": 34, "magnetic_order": "none"}, "notes_on_the_results": {"notes": ["By Löwdin's projections in the DFT code, Au's d orbitals hold 9.79 electrons, and dxy + dx²−y² − (dxz + dyz)/2 − dz² is +0.07, with z along the axis of Vzz. These counts move charge from anions to cations, so they compare only between sites with like neighbours, and to about 0.03 electron. A positive imbalance makes Vzz more positive, but uneven p orbitals, which aren't counted, often outweigh it.", "The gradient at Au is less sure than the known error says. Those of linear gold(I) were 11 to 38% too small, and those of square-planar gold(III) up to 1.9 mm/s off, most of all where the measured one is near zero.", "The remaining notes are on the crystal's structure and ground state.", "The crystal's relaxation moved far from the starting structure."]}, "run_times": {"this_property": ["r²SCAN+rVV10 single point with electric field gradients (12 atoms, 108 k-points): 53 s on 4 vCPUs (Intel Xeon).", "r²SCAN+rVV10 single point (12 atoms, 108 k-points): 30 s on 16 vCPUs (Intel Xeon).", "Together these used 12 vCPU-minutes."]}}